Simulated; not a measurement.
{"formula": "SmFe2Ga8", "space_group": "Pbam", "property": "relaxed structure and formation energy", "method": {"name": "r²SCAN", "program": "our DFT code", "known_error": "On magnetic metals in our tests, it missed measured formation enthalpies by 0.08 eV per atom and volumes by 2% on average. Its competing phases and elements may have used any of our builds. Put on one zero, their energies agreed within 0.13 meV per atom in nine of ten, but about one magnetic run in fifty ended in another state."}, "notes": ["A learned potential took the relaxation's first steps, and DFT finished it. No distortion of lower symmetry was looked for, except any that an order of spins or orbitals brings, so the crystal may be unstable against one.", "The hull is built from a list of measured and predicted phases of these elements, in the same method. Most of those were relaxed by a learned potential and then loosely by DFT, which in a few left the potential's cell as it was.", "The states at the Fermi level are averaged over about 0.1 eV.", "A label such as Fe1 counts that element's sites, in the structure's order.", "Our list of phases has no other structure of this formula, so none was compared.", "Sm is calculated as trivalent, with its 4f electrons held in the core, so their moment and levels are left out. Its PAW file is pslibrary's, regenerated with an added f projector that was set by agreement with VASP.", "Holding 4f in the core leaves false steps in formation energy from one lanthanide to the next. The energy above the hull mostly cancels these steps. r²SCAN puts the magnetic metals Cr, Fe and Co too low in energy beside many of their compounds, so one that has been made can seem unstable, most of all where that element is among its competing phases. In our tests, the formation energies of CoSb, Co₂P, Zr₂Co, HfCo₂, FeGe, FeSi and Cr₃Si lay about 0.1 to 0.2 eV per atom above measured ones, but those of Pt's alloys with Cr or Fe (CrPt₃, FePt, FePt₃ and Fe₃Pt) lay about as far below. A frozen 4f shell overstates the lanthanides' contraction.", "r²SCAN can give a metal moments that are too large, or that the real one lacks, and can choose the wrong order."], "structure": {"cell": {"a": 12.365, "b": 14.277, "c": 4.044}, "sites": [["Sm", "4g", 0.1542, 0.1805, 0], ["Fe", "4g", 0.0316, 0.5873, 0], ["Fe", "4g", 0.1496, 0.9013, 0], ["Ga", "2a", 0, 0, 0], ["Ga", "2d", 0, 0.5, 0.5], ["Ga", "4g", 0.0987, 0.743, 0], ["Ga", "4g", 0.1677, 0.4527, 0], ["Ga", "4h", 0.0242, 0.8663, 0.5], ["Ga", "4h", 0.0498, 0.3184, 0.5], ["Ga", "4h", 0.1654, 0.621, 0.5], ["Ga", "4h", 0.1694, 0.0085, 0.5], ["Ga", "4h", 0.2375, 0.8245, 0.5]], "relaxed_in": "r²SCAN", "before_relaxation": {"source": "a calculated one from the Materials Project", "space_group": "Pbam", "cell": {"a": 12.698, "b": 14.352, "c": 4}, "sites": [["Sm", "4g", 0.1574, 0.1807, 0], ["Fe", "4g", 0.0349, 0.5937, 0], ["Fe", "4g", 0.1519, 0.9029, 0], ["Ga", "2a", 0, 0, 0], ["Ga", "2d", 0, 0.5, 0.5], ["Ga", "4g", 0.099, 0.7458, 0], ["Ga", "4g", 0.1618, 0.4544, 0], ["Ga", "4h", 0.0243, 0.8661, 0.5], ["Ga", "4h", 0.0493, 0.318, 0.5], ["Ga", "4h", 0.1645, 0.6217, 0.5], ["Ga", "4h", 0.1685, 0.0091, 0.5], ["Ga", "4h", 0.2388, 0.8258, 0.5]]}}, "values": {"formation_energy_eV_per_atom": -0.275, "energy_above_hull_meV_per_atom": 24, "band_gap_eV": 0.0, "states_at_fermi_level_per_eV_per_atom": 0.23, "unenhanced_sommerfeld_coefficient_mJ_per_K2_per_mol_of_atoms": 0.54, "density_g_per_cm3": 7.63, "volume_Å3_per_atom": 16.22, "magnetic_order_without_4f_moments": "antiferromagnetic", "kind_of_order_is_decided_in_this_method": true, "net_moment_without_4f_moments_μB_per_formula_unit": 0.0, "dimensions_of_bonding": 3, "is_polar": false, "nearest_neighbours_Å": {"Fe–Ga": 2.33, "Ga–Ga": 2.6, "Sm–Ga": 3.07}, "neighbours": {"Sm": "13 Ga at 3.07 to 3.31 Å", "Fe1": "9 Ga at 2.37 to 2.66 Å and 1 Fe at 2.61 Å", "Fe2": "9 Ga at 2.33 to 2.60 Å", "Ga1 and Ga3": "2 Fe at 2.33 to 2.37 Å (175 to 180° apart), 8 Ga at 2.79 to 2.91 Å and 2 Sm at 3.18 to 3.31 Å [cuboctahedron]", "Ga2": "4 Fe at 2.41 Å and 8 Ga (2 at 2.66, 2 at 2.68 and 4 at 2.97 Å)", "Ga4": "3 Fe (1 at 2.38, 1 at 2.53 and 1 at 2.55 Å) and 10 Ga (2 at 2.96, 4 at 2.97 and 4 at 3.14 Å)", "Ga5, Ga6, Ga8 and Ga9": "2 Fe at 2.54 to 2.63 Å, 8 Ga at 2.60 to 3.14 Å and 2 Sm at 3.07 to 3.19 Å", "Ga7": "8 Ga at 2.60 to 3.14 Å, 2 Fe at 2.66 Å and 2 Sm at 3.13 Å"}, "shortest_distances_of_other_pairs_Å": {"Sm–Fe": 3.93}, "lowest_mixture_of_other_formulas": [{"formula": "FeGa3", "space_group": "P4_2/mnm", "share_of_atoms": 0.618, "formation_energy_eV_per_atom": -0.103, "structure_is_from": "the Materials Project"}, {"formula": "Sm2Ga5", "space_group": "C2/m", "share_of_atoms": 0.318, "formation_energy_eV_per_atom": -0.718, "structure_is_by_analogy": true}, {"formula": "Fe3Ga4", "space_group": "C2/m", "share_of_atoms": 0.064, "formation_energy_eV_per_atom": -0.113, "structure_is_from": "the Materials Project"}], "energy_above_that_mixture_meV_per_atom": 24}, "notes_on_the_results": {"notes": ["The formation energy is relative to rhombohedral Sm, ferromagnetic bcc Fe and α-Ga.", "The relaxed crystal is itself among the listed phases, one from the Materials Project, and the Materials Project or the COD lists a sample in its space group."]}, "run_times": {"relaxation_and_ground_state": ["The learned potential PET-OMat, first guess at the structure, which DFT may not use (44 atoms): 12 s on 4 vCPUs (AMD EPYC).", "Our DFT code, r²SCAN single point, 58 runs: from 43 s (44 atoms, 12 k-points, spin-polarised) to 25 min (44 atoms, 84 k-points, spin-polarised, light settings) on 16 vCPUs, summing to 5.3 h.", "Our DFT code, r²SCAN relaxation, 6 runs (spin-polarised): from 75 s (44 atoms, 81 k-points, 5 steps) to 7.5 min (44 atoms, 60 k-points, 7 steps) on 16 vCPUs, summing to 24 min.", "Our DFT code, r²SCAN single point, with its SCF unconverged, 2 runs (44 atoms, 84 k-points, spin-polarised, light settings): 41 to 66 min each on 16 vCPUs (Intel Xeon).", "Our DFT code, r²SCAN single point, 3 runs (44 atoms, 84 k-points, spin-polarised, light settings): 20 to 46 min each on 32 vCPUs (Intel Xeon), summing to 94 min.", "Our DFT code, r²SCAN single point with band energies (88 atoms, 72 k-points, bands at 54 k-points, spin-polarised): 13 min on 16 vCPUs (Intel Xeon).", "Together these used 174 vCPU-hours."]}}